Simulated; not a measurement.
{"formula": "LaMn3Rh4O12", "space_group": "Im-3", "property": "orbital make-up of the electronic states", "method": {"name": "r²SCAN+U (U = 1.7 eV on Mn), with Löwdin's projections of the states", "program": "our DFT code", "known_error": "In our tests on eleven compounds of Cr to Ni, VASP's U, which acts on other orbitals than our DFT code's, gave the d states 1 to 9 points more of the valence edge, in one made the lowest empty state another band's, and moved the d states' centre up by up to 0.4 eV and the anion's p down by up to 0.6 in the five where those were compared, while another choice of orbitals often changes a share by 10 to 60% of itself."}, "notes": ["Our DFT code projects the states on free atoms' orbitals, made orthogonal by Löwdin's method, and our own script averages over energy, so counts and shares are approximate.", "A shell's centre is the mean energy of the middle 80% of its filled states, over all its element's atoms, and its marks are the means around their 10% and 90% points. Its count includes its share of the bonds, so a formally empty shell has one too.", "What a shell has below the lowest energy that is counted, as in the 2s bands of N, O and F, is left out, so its count can be short.", "Energies are from the valence-band top, and states are counted down to −12 eV. A shell may have gaps between its marks, so its centre is a mean and needn't be a level. Weight in a distant band can pull a mark far out, and the centre too.", "The U lowers the filled states of the shell that it acts on and raises the empty ones, so these figures depend on its size.", "The shares of the highest filled and the lowest empty state are means over any states that are degenerate with them. Those within 0.3 eV can differ, since a flatter band nearby can outweigh that state.", "The rest of the states lies in shells that aren't named, such as most elements' outer s, or in no orbital, as between the atoms. Most metals' empty p shells aren't projected on, so their neighbours' counts and shares take in part of that weight.", "The d shell of La is wide enough to take in part of the neighbours' states, so its weight in the filled states can be too high.", "The f shell of La is empty in the free atom, so its count is mixed in from other states, and its weight in the filled states depends much on the projection.", "The remaining notes are on the crystal's structure and ground state.", "In our tests on oxides, the gap in r²SCAN with a U missed measured ones by 0.5 eV on average, and was about as often too wide as too narrow.", "r²SCAN+U can choose the wrong magnetic order, or give one to a crystal that really has none."], "caution": "The crystal's structure or ground state is in some doubt; see the notes after the results.", "values": {"filled_shells": {"La 5d": {"electrons_per_atom": 1.1, "centre_eV": -4.62, "lower_mark_eV": -6.9, "upper_mark_eV": -1.7}, "La 4f": {"electrons_per_atom": 0.2, "centre_eV": -2.95, "lower_mark_eV": -6.0, "upper_mark_eV": -0.3}, "Mn 3d": {"electrons_per_atom": 4.9, "centre_eV": -4.54, "lower_mark_eV": -6.7, "upper_mark_eV": -2.5}, "Rh 4d": {"electrons_per_atom": 7.2, "centre_eV": -2.82, "lower_mark_eV": -6.8, "upper_mark_eV": -0.3}, "O 2p": {"electrons_per_atom": 4.9, "centre_eV": -4.51, "lower_mark_eV": -6.9, "upper_mark_eV": -1.4}}, "shares_within_0.3_eV_of_the_valence_band_top_percent": {"Rh 4d": 57, "O 2p": 39, "Mn 3d": 2, "the rest": 2}, "shares_within_0.3_eV_of_the_conduction_band_bottom_percent": {"Rh 4d": 35, "Mn 3d": 31, "O 2p": 21, "La 5d": 1, "the rest": 13}, "shares_of_the_highest_filled_state_percent": {"Rh 4d": 54, "O 2p": 40, "Mn 3d": 3, "La 4f": 1, "the rest": 2}, "shares_of_the_lowest_empty_state_percent": {"Rh 4d": 42, "Mn 3d": 27, "O 2p": 16, "the rest": 15}}, "structure": {"cell": {"a": 7.531}, "sites": [["La", "2a", 0, 0, 0], ["Mn", "6b", 0, 0.5, 0.5], ["Rh", "8c", 0.25, 0.25, 0.25], ["O", "24g", 0, 0.1722, 0.3127]], "relaxed_in": "r²SCAN+U (U = 1.7 eV on Mn)", "starting_structure": "a calculated one from the Open Quantum Materials Database"}, "ground_state": {"method": "r²SCAN+U", "program": "our DFT code", "energy_above_hull_meV_per_atom": 0, "magnetic_order": "antiferromagnetic"}, "notes_on_the_results": {"notes": ["The remaining notes are on the crystal's structure and ground state.", "The electrons with a U may settle in several states, and this is the lowest that a search found in this cell."]}, "run_times": {"this_property": ["Our DFT code, r²SCAN+U single point with density of states (40 atoms, 4×4×4 k-mesh, 8×8×8 k-mesh for the density of states, spin-polarised): 59 s on 16 vCPUs (AMD EPYC)."]}}